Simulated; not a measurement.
{"formula": "Na3Nd2PaTe6", "space_group": "C2/m", "property": "core-level shift in X-ray photoemission", "of": {"line": "Nd 3d", "reference": "fcc neodymium, in space group 225"}, "method": {"name": "r²SCAN without spin–orbit coupling, with a core electron lifted to the Fermi level on one atom in a supercell of 48 atoms, and the valence electrons relaxed (ΔSCF). Our own script subtracts the reference crystal's result", "program": "VASP 6.6.1", "known_error": "We have set no line of Nd against a measurement, and it may miss by more than other elements' did. Our only tests on magnets were ten lines of Fe, Co, Ni, NiO, Co₃Sn₂S₂, CuBi₂O₄ and VN (to which r²SCAN gives moments), of which divalent Cu's lay 1.5 eV below the measured one, and the others from 0.7 below to 0.4 above, while in ionic oxides without moments most lines were about 1 eV too high."}, "notes": ["The f states of Pa are treated as ordinary bands, without spin–orbit coupling or a correction for their correlation. If they lie at the Fermi level, both the hole's screening and the energy, which is counted from there, are less sure than usual.", "The 4f shell of Nd is frozen as in the trivalent ion, so it neither screens a hole nor couples to it. A real line is a multiplet, and lies several eV away if the ion has another valence.", "A positive shift is a higher binding energy than the reference's. The initial-state part is from the level's depth in the ground state, and the screening part is positive where the hole is screened less well than in the reference. Satellites, vibrations and surfaces are left out.", "The level's depth is from the crystal's own cell, and the screening part from two runs of the supercell with the same settings, with the hole and without. There the hole's atom is a species of its own, and the others may have softer PAW files.", "The reference was calculated at its structure as relaxed in r²SCAN.", "The remaining notes are on the crystal's structure and ground state.", "Few compounds of Pa have been made, so a missing competing phase is likelier than usual.", "Nd is calculated as trivalent, with its 4f electrons held in the core, so their moment and levels are left out. Its PAW file is pslibrary's, regenerated with an added f projector that was set by agreement with VASP.", "A partly filled 5f shell has several states in r²SCAN, and a calculation can end in one that is up to 0.1 eV per atom above the lowest, with another gap and another ranking of the magnetic orders. In our tests, r²SCAN's volumes for metals with moments on uranium, plutonium or americium ran from 6% too small to 15% too large.", "The ground state's moments on protactinium are the spins alone, without the orbital moments that spin–orbit coupling brings. The real moments on protactinium, and their order, may be quite different, and in many such metals they vanish.", "DFT can miss strong correlation in the 5f bands of protactinium, so the real states at the Fermi level may be quite different.", "The ground state's values with spin–orbit coupling are our DFT code's without it, plus the changes that VASP finds in r²SCAN, since our DFT code can't add it with our PAW files that hold 4f electrons in the core.", "r²SCAN+rVV10 can give a metal moments that are too large, or that the real one lacks, and can choose the wrong order."], "caution": "The crystal's structure or ground state is in some doubt; see the notes after the results.", "structure": {"cell": {"a": 7.755, "b": 13.44, "c": 7.894, "beta": 109.13}, "sites": [["Na", "2a", 0, 0, 0], ["Na", "4g", 0, 0.3315, 0], ["Nd", "4h", 0, 0.1661, 0.5], ["Pa", "2d", 0, 0.5, 0.5], ["Te", "4i", 0.2531, 0, 0.7442], ["Te", "8j", 0.2456, 0.3355, 0.7443]], "relaxed_in": "r²SCAN+rVV10", "starting_structure": "a calculated one from the Alexandria database"}, "values": {"binding_energy_shift_eV": 1.43, "initial_state_part_eV": 1.39, "screening_part_eV": 0.03, "counted_from": "the Fermi level", "reference_counted_from": "the Fermi level"}, "ground_state": {"method": "r²SCAN+rVV10", "program": "our DFT code", "energy_above_hull_meV_per_atom": 15, "magnetic_order_without_4f_moments": "ferromagnetic", "kind_of_order_is_decided_in_this_method": false}, "notes_on_the_results": {"notes": ["Only the shift is given, since we have no measured line of the reference to set a scale.", "The spins were started in the crystal's ferromagnetic order. The reference, fcc neodymium, is calculated with no moments allowed, so any shift includes what the moments themselves do. The hole changes its atom's valence moment from 0.1 to 0.9 μB. A real line then has satellites, and this is the energy of its best screened part.", "The remaining notes are on the crystal's structure and ground state.", "The magnetic order is undecided, since the lowest states are too close to rank with confidence.", "Spin–orbit coupling takes the ground state's density of states at the Fermi level from 0.51 to 0.62 per eV per atom.", "Spin–orbit coupling takes the ground state's largest spin moment from 1.41 to 0.97 μB, as VASP has it in r²SCAN."]}, "run_times": {"this_property": ["VASP, r²SCAN ground state with its core levels, 2 runs: 16 s (1 atom, 18×18×18 k-mesh) and 83 min (24 atoms, 147 k-points, spin-polarised) on 16 vCPUs (AMD EPYC).", "VASP, r²SCAN ΔSCF core-level binding energy from a ground state and a core-hole run, 2 runs: 4.2 min (27 atoms, 3×3×3 k-mesh) and 2.7 h (48 atoms, 18 k-points, spin-polarised) on 16 vCPUs (AMD EPYC).", "Together these used 67 vCPU-hours.", "Its runs, timed or not, include those on its reference."]}}